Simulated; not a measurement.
{"formula": "C4H16Fe3N4Se4", "space_group": "C2/c", "property": "refractive index and optical absorption", "method": {"name": "r²SCAN+rVV10 by independent particles, moved to HSE06's gap, without excitons, local fields, phonons or spin–orbit coupling", "program": "dft", "known_error": "We have no test on magnets, and in our tests on 54 other crystals with direct gaps over 1.2 eV, it missed the refractive index measured below the gap by 3% on average."}, "notes": ["HSE06 can open a false gap in a magnetic chalcogenide, pnictide or intermetallic compound of V, Cr, Fe, Co or Ni that is really a metal, or make a real gap far too wide: in one of our tests three times the measured one.", "The onsets share the error of HSE06's gap. In our tests on 44 magnetic insulators of 3d metals, HSE06 missed the measured gap, mostly an edge of absorption, by 0.7 eV on average, and was usually too wide.", "The remaining notes are on the crystal's structure and ground state.", "Without a U, the gap in r²SCAN+rVV10 of a compound with moments on an open d shell can be several times too narrow.", "r²SCAN+rVV10 can choose the wrong magnetic order, or give one to a crystal that really has none."], "caution": "Some of these results are doubtful; see the notes after them.", "structure": {"cell": {"a": 16.999, "b": 7.831, "c": 11.657, "beta": 121.47}, "sites": [["N", "8f", 0.1478, 0.0543, 0.953], ["N", "8f", 0.2428, 0.1332, 0.8235], ["H", "8f", 0.0677, 0.0751, 0.7437], ["H", "8f", 0.0812, 0.1386, 0.3024], ["H", "8f", 0.0933, 0.1032, 0.9567], ["H", "8f", 0.1748, 0.0864, 0.2014], ["H", "8f", 0.1734, 0.043, 0.5208], ["H", "8f", 0.2018, 0.2091, 0.7427], ["H", "8f", 0.1951, 0.378, 0.1694], ["H", "8f", 0.2485, 0.1231, 0.3769], ["Fe", "4c", 0.25, 0.25, 0], ["Fe", "8f", 0.0016, 0.4863, 0.6242], ["C", "8f", 0.116, 0.016, 0.3182], ["C", "8f", 0.1981, 0.035, 0.3014], ["Se", "8f", 0.0128, 0.2633, 0.498], ["Se", "8f", 0.1288, 0.4825, 0.8473]], "relaxed_in": "r²SCAN+rVV10", "starting_structure": "a measured one from the Crystallography Open Database"}, "values": {"refractive_index_at_long_wavelengths": 2.2, "electronic_permittivity": 4.84, "refractive_index_at_589_nm": 2.47, "refractive_index_at_589_nm_by_polarisation": {"along b": 2.27, "at 14° from c": 2.48, "at 45° from a": 2.64}, "birefringence_at_long_wavelengths": 0.202, "birefringence_at_589_nm": 0.364, "abbe_number": null, "onset_of_direct_absorption_at_1_per_μm_eV": 2.3, "onset_above_band_gap_eV": 0.09, "onset_of_direct_absorption_at_10_per_μm_eV": 2.47, "direct_absorption_at_589_nm_per_μm": 0, "efficiency_of_an_ideal_solar_cell_0.5_μm_thick_by_direct_absorption_percent": 15.8}, "ground_state": {"method": "r²SCAN+rVV10", "program": "dft", "energy_above_hull_meV_per_atom": 52, "magnetic_order": "antiferromagnetic"}, "notes_on_the_results": {"notes": ["Every transition is moved up by 1.58 eV, which makes the least direct gap 2.25 eV, as in HSE06. The band gap in HSE06 is 2.21 eV, and without phonons nothing is absorbed between the two.", "The transition across r²SCAN+rVV10's least direct gap is forbidden or nearly so: its Kane energy 2|p|²/m is under 0.01 eV. The first transition at that point whose mean Kane energy is 1 eV or more lies 1.96 eV higher.", "Some polarisation reaches 1 per μm at 2.26 eV, and at 2.44 eV all of them do, a spread of 0.18 eV. The first polarisation lies at 4° from a and the last at 19° from c, 74° apart.", "Up to 9 eV, the mean ε₂, smoothed by 0.1 eV, has 5 peaks, of which the lowest in energy and the most prominent are 2.4 at 2.6 eV, 4.2 at 3.6 eV, 3.3 at 5.6 eV and 3.7 at 8.2 eV.", "The mean index rises by 0.2541 from 656 to 486 nm, for an Abbe number of 5.8, which doesn't count, since the crystal absorbs at or near those wavelengths.", "Sunlight (AM1.5G) offers 10.5 mA/cm² above the band gap of 2.21 eV, of which a film 500 nm thick on a mirror, with no reflection at its front, absorbs 9.0. With only the radiative loss of a perfect absorber with that gap, a film's efficiency would be 15.8%. That is as uncertain as the absorption near the edge.", "The shift exceeds the gap that it corrects, so the strength of the absorption near the edge is uncertain. Where that absorption is strong, the index is uncertain too, even at long wavelengths. In a magnet one shift for all transitions is crude, and those within an ion's own shell, which colour many such crystals, are missing."]}, "run_times": {"this_property": ["HSE06 single point with band energies (124 atoms, 4 k-points, bands at 1 k-point, spin-polarised): 2.0 min on 32 vCPUs (AMD EPYC).", "r²SCAN+rVV10 single point with independent-particle optics (124 atoms, 36 k-points, 18-point k-mesh for the optics, 698 bands, k·p interpolation between the k-points, spin-polarised): 6.7 min on 16 vCPUs (AMD EPYC).", "r²SCAN+rVV10 single point with independent-particle optics (124 atoms, 36 k-points, 1 k-point for the optics, 209 empty bands, spin-polarised): 15 min on 16 vCPUs (AMD EPYC).", "Together these used 6.8 vCPU-hours."]}}